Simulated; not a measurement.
{"formula": "Ca3AuSb2", "space_group": "Pnma", "property": "Bader charges", "method": {"name": "r²SCAN+rVV10, with Bader's analysis of the density", "program": "our DFT code", "known_error": "In our tests on over 100 crystals, our DFT code's and VASP's mean charges of an element differed by 0.01 e in the median, and by about 0.3 e at most, in perchlorates, where our DFT code's match a calculation with all the electrons."}, "notes": ["Sites are numbered by element in the order of the structure's list, and are given only where an element's atoms differ by 0.05 e or more.", "A Bader charge is not an oxidation state: in a salt it's usually smaller, and in an alloy it also counts how the atoms share the space.", "Our own script averages the atoms' charges, and gives any maximum of the density on a bond between two like atoms of a non-metal or metalloid to those atoms.", "Electrons between the atoms, as in an electride, count as an atom's unless the density has a maximum there.", "The values leave out spin–orbit coupling."], "caution": "The crystal's structure or ground state is in some doubt; see the notes after the results.", "structure": {"cell": {"a": 12.209, "b": 4.559, "c": 12.196}, "sites": [["Ca", "4c", 0.0558, 0.25, 0.1236], ["Ca", "4c", 0.221, 0.25, 0.7963], ["Ca", "4c", 0.374, 0.25, 0.0528], ["Au", "4c", 0.1309, 0.25, 0.3635], ["Sb", "4c", 0.3136, 0.25, 0.4983], ["Sb", "4c", 0.4905, 0.25, 0.8126]], "relaxed_in": "r²SCAN+rVV10", "starting_structure": "a calculated one from the Alexandria database"}, "values": {"mean_charges_e": {"Ca": 1.38, "Au": -1.29, "Sb": -1.42}, "charges_of_unlike_sites_e": {"Sb1": -1.63, "Sb2": -1.22}, "mean_basin_volumes_Å3": {"Ca": 15.7, "Au": 32.6, "Sb": 45.0}}, "ground_state": {"method": "r²SCAN+rVV10", "program": "our DFT code", "energy_above_hull_meV_per_atom": 70, "magnetic_order": "ferromagnetic", "kind_of_order_is_decided_in_this_method": false}, "notes_on_the_results": {"notes": ["The remaining notes are on the crystal's structure and ground state.", "The magnetic order is undecided, since a rougher run with opposed spins, which are slight within the atomic spheres, ended near or below parallel spins and wasn't followed up. DFT often gives a metal weak moments that the real one lacks, so this one's may not be real."]}, "run_times": {"this_property": ["Our DFT code, r²SCAN+rVV10 single point with Bader charges (24 atoms, 126 k-points, spin-polarised): 3.1 min on 16 vCPUs (Intel Xeon)."]}}